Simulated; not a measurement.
{"formula": "AgCuPdF6", "space_group": "P4_2nm", "property": "relaxed structure and formation energy", "method": {"name": "r²SCAN", "program": "dft", "known_error": "On oxides and halides in our tests, it missed measured formation enthalpies by 0.07 eV per atom and volumes by 1% on average. Its competing phases and elements may have used any of our builds. Put on one zero, their energies agreed within 0.13 meV per atom in nine of ten, but about one magnetic run in fifty ended in another state."}, "notes": ["A learned potential took the relaxation's first steps, and DFT finished it. No distortion of lower symmetry was looked for, except any that an order of spins or orbitals brings, so the crystal may be unstable against one.", "The hull is built from a list of measured and predicted phases of these elements, in the same method. Most of those were relaxed by a learned potential and then loosely by DFT, which in a few left the potential's cell as it was.", "In our tests the cohesive energies of 22 transition metals missed by 0.4 eV per atom on average, and a compound carries its elements' errors in proportion.", "A label such as F1 counts that element's sites, in the structure's order.", "Our list of phases has no other structure of this formula, so none was compared.", "r²SCAN can choose the wrong magnetic order, or give one to a crystal that really has none."], "caution": "Some of these results are doubtful; see the notes after them.", "structure": {"cell": {"a": 4.909, "c": 9.863}, "sites": [["Ag", "2a", 0, 0, 0], ["Cu", "2a", 0, 0, 0.3336], ["Pd", "2a", 0, 0, 0.6708], ["F", "4c", 0.1806, 0.1806, 0.4893], ["F", "4c", 0.1995, 0.1995, 0.1921], ["F", "4c", 0.2238, 0.2238, 0.8221]], "relaxed_in": "r²SCAN", "before_relaxation": {"source": "a calculated one from the Alexandria database", "space_group": "P4_2nm", "cell": {"a": 4.998, "c": 9.993}, "sites": [["Ag", "2a", 0, 0, 0], ["Cu", "2a", 0, 0, 0.3288], ["Pd", "2a", 0, 0, 0.6692], ["F", "4c", 0.1778, 0.1778, 0.5049], ["F", "4c", 0.2093, 0.2093, 0.187], ["F", "4c", 0.2128, 0.2128, 0.8122]]}}, "values": {"formation_energy_eV_per_atom": -1.516, "energy_above_hull_meV_per_atom": 48, "cohesive_energy_eV_per_atom": 3.31, "band_gap_eV": 0.06, "gap_is_direct": false, "least_direct_gap_eV": 0.2, "density_g_per_cm3": 5.47, "volume_Å3_per_atom": 13.2, "magnetic_order": "ferrimagnetic", "kind_of_order_is_decided_in_this_method": true, "net_moment_μB_per_formula_unit": 0.0, "dimensions_of_bonding": 3, "is_polar": true, "nearest_neighbours_Å": {"Cu–F": 1.92, "Pd–F": 2.1, "Ag–F": 2.22}, "neighbours": {"Ag": "6 F (2 at 2.22, 2 at 2.34 and 2 at 2.35 Å) [AgF₆ octahedron, angles 72 to 102°]", "Cu": "6 F (2 at 1.92, 2 at 1.97 and 2 at 1.98 Å) [CuF₆ octahedron, angles 78 to 96°]", "Pd": "6 F (2 at 2.10, 2 at 2.15 and 2 at 2.19 Å) [PdF₆ octahedron, angles 70 to 99°]", "F1": "1 Cu at 1.98 Å, 1 Pd at 2.19 Å and 1 Ag at 2.22 Å", "F2": "1 Cu at 1.97 Å, 1 Pd at 2.10 Å and 1 Ag at 2.35 Å", "F3": "1 Cu at 1.92 Å, 1 Pd at 2.15 Å and 1 Ag at 2.34 Å"}, "shortest_distances_of_other_pairs_Å": {"Ag–Pd": 3.25, "Ag–Cu": 3.29, "Cu–Pd": 3.33}, "lowest_mixture_of_other_formulas": [{"formula": "Ag2PdF6", "space_group": "P4_2/mnm", "share_of_atoms": 0.5, "formation_energy_eV_per_atom": -1.435, "structure_is_from": "OQMD"}, {"formula": "CuF2", "space_group": "P2_1/c", "share_of_atoms": 0.333, "formation_energy_eV_per_atom": -1.833, "structure_is_from": "the Materials Project"}, {"formula": "PdF2", "space_group": "Pa-3", "share_of_atoms": 0.167, "formation_energy_eV_per_atom": -1.412, "structure_is_from": "the Materials Project"}], "energy_above_that_mixture_meV_per_atom": 48}, "notes_on_the_results": {"notes": ["Through its 6 F, Ag shares edges with 1 Cu and 1 Pd, and corners with 4 Cu and 4 Pd. Through its 6 F, Cu shares edges with 1 Ag and 1 Pd, and corners with 4 Ag and 4 Pd. Through its 6 F, Pd shares edges with 1 Ag and 1 Cu, and corners with 4 Ag and 4 Cu.", "The formation energy is relative to fcc Ag, fcc Cu, fcc Pd (ferromagnetic in r²SCAN, unlike the real metal; the moments lower that metal by about 10 meV per Pd atom) and F₂ molecules.", "The PdF₂ in the mixture lies 2 meV per atom below its usual form, which is in space group P4_2/mnm (COD 2310524).", "The band gap is indirect, from a point near k = (0.39, 0, 0) to A. Both edges of the gap belong to the spin of the negative moments. The least direct gap within one spin lies at a point near k = (0.3, 0.3, 0.5). Here k is in the reciprocal axes of the conventional cell.", "Without a U, the gap in r²SCAN of a compound with moments on an open d shell can be several times too narrow."]}, "run_times": {"relaxation_and_ground_state": ["The learned potential PET-MAD, first guess at the structure, which DFT may not use (18 atoms): 12 s on 4 vCPUs (AMD EPYC).", "r²SCAN single point (18 atoms, 75 k-points, spin-polarised): 60 s on 4 vCPUs (AMD EPYC).", "r²SCAN relaxation (18 atoms, 72 k-points, 6 steps): 30 s on 4 vCPUs (AMD EPYC).", "r²SCAN relaxation, 3 runs (spin-polarised): from 71 s (18 atoms, 192 k-points, 9 steps) to 3.2 min (36 atoms, 98 k-points, 11 steps) on 16 vCPUs (AMD EPYC), summing to 5.8 min.", "r²SCAN single point, 11 runs: from 14 s (18 atoms, 72 k-points, light settings) to 38 s (18 atoms, 150 k-points, spin-polarised, light settings) on 4 vCPUs (AMD EPYC), summing to 5.8 min.", "r²SCAN single point, 12 runs (spin-polarised): from 19 s (18 atoms, 128 k-points, light settings) to 83 s (36 atoms, 196 k-points) on 16 vCPUs (AMD EPYC), summing to 7.2 min.", "r²SCAN single point with band energies, 3 runs (18 atoms, 384 k-points, spin-polarised): from 29 s (bands at 7 k-points) to 65 s (bands at 124 k-points) on 16 vCPUs (AMD EPYC), summing to 2.1 min.", "Together these used 4.5 vCPU-hours."]}}